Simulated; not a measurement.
{"formula": "Mn3FeRh4", "space_group": "Pmmm", "property": "plasma frequency and Fermi velocity", "method": {"name": "r²SCAN", "program": "The DFT code and BoltzTraP2 26.3.1", "known_error": "In our tests on 28 metals, its plasma frequencies missed the measured ones by 13% in the median and were mostly too high, most of all in the magnets Fe and FeSn, at 1.7 and 2.6 times the measured."}, "notes": ["BoltzTraP2 interpolated the bands from 1173 irreducible k-points. The sums over the Fermi surface are at 300 K, without spin–orbit coupling. The plasma frequency is Drude's, unscreened. All electrons are taken to have one mean free path λ, which isn't calculated. Correlations that make electrons heavier are left out.", "These are the figures of the magnetic order that is given, and can change much with that order.", "The remaining notes are on the crystal's structure and ground state.", "r²SCAN puts the magnetic metals Cr, Fe and Co too low in energy beside many of their compounds, so one that has been made can seem unstable, most of all where that element is among its competing phases.", "r²SCAN can give a metal moments that are too large, or that the real one lacks, and can choose the wrong order.", "r²SCAN's large moments on Mn made several metals' volumes over 5% too large in our tests."], "caution": "The crystal's structure or ground state is in some doubt; see the notes after the results.", "values": {"plasma_frequency_eV": 3.66, "rms_fermi_velocity_1e5_m_per_s": 4.31, "resistivity_times_mean_free_path_1e-16_ohm_m2": 17.3, "lowest_plasma_frequency_eV": 1.66, "highest_plasma_frequency_eV": 4.73, "resistivity_times_mean_free_path_along_best_axis_1e-16_ohm_m2": 9.61, "resistivity_times_mean_free_path_along_worst_axis_1e-16_ohm_m2": 73.1}, "structure": {"cell": {"a": 3.065, "b": 4.252, "c": 8.525}, "sites": [["Mn", "1a", 0, 0, 0], ["Mn", "2r", 0, 0.5, 0.2494], ["Fe", "1c", 0, 0, 0.5], ["Rh", "1f", 0.5, 0.5, 0], ["Rh", "1h", 0.5, 0.5, 0.5], ["Rh", "2s", 0.5, 0, 0.2552]], "relaxed_in": "r²SCAN", "starting_structure": "a calculated one from the Alexandria database"}, "ground_state": {"method": "r²SCAN", "program": "dft", "energy_above_hull_meV_per_atom": 1, "magnetic_order": "antiferromagnetic"}, "notes_on_the_results": {"notes": ["The plasma frequency is 4.73 eV along a, 3.89 along b and 1.66 along c, with a root mean square of 3.66. On their own k-mesh, these sums have 0.38 states per eV and atom at the Fermi level.", "The resistivity times λ is 9.61 × 10⁻¹⁶ Ω m² along a, 18.0 along b and 73.1 along c, with a harmonic mean of 17.3.", "The remaining notes are on the crystal's structure and ground state.", "In its magnetic order, a distortion shifts atoms by up to 0.02 Å, which is averaged out in the structure that is given.", "The ground state leaves out spin–orbit coupling, which is strong on Rh, and can change or remove the moments, and with them the order and any gap."]}, "run_times": {"this_property": ["r²SCAN single point with band energies, 14 runs (16 atoms, 384 k-points, spin-polarised): from 36 s (bands at 80 k-points) to 2.0 min (bands at 293 k-points) on 16 vCPUs, summing to 18 min.", "BoltzTraP2, band interpolation and Boltzmann transport, 4 runs (16 atoms): from 7 s (28 bands, 182 irreducible k-points) to 17 s (30 bands, 1,173 irreducible k-points) on 4 vCPUs (AMD EPYC), summing to 42 s.", "Together these used 4.8 vCPU-hours."]}}